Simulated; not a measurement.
{"material": "amorphous Hf₄₀Si₃₇Al₂₃ oxide", "family": "amorphous high-κ oxides", "design": {"base": "Hf", "second": "Al", "second_percent": 23, "third": "Si", "third_percent": 37, "fourth": null, "fourth_percent": 0, "nitrogen": 0}, "nominal_atomic_percent": {"Al": 7.97, "Hf": 13.86, "O": 65.34, "Si": 12.82}, "method": "One cell of this glass, which learned potentials quenched from the melt and DFT then relaxed. One cell's values scatter about the glass's. Springs kept the hot anions from pairing. So fast a quench leaves more disorder than a real glass has, and the composition may really crystallise or unmix. VASP then calculated the cells in r²SCAN+rVV10 at one k-point, without spin. A cell counts as relaxed if no force is over 0.15 eV/Å. A learned potential proposes how the ions follow a strain or a field, and directions in which it slides are pinned. That can leave one cell's modulus a fifth too high. The moduli are Voigt's averages, an upper bound. Neighbours are counted within 1.32 times the cation's usual distance to its three nearest anions, and their means are over the cations. The mean bond length averages each kind of bond's median. The formation energy is from the elements' crystals and molecules, whose runs had their own cutoff and k-meshes, with no correction. The electrons' responses are plain r²SCAN's. The spectrum is of independent electrons on a finer mesh, with the empty bands raised by HSE06's shift. Tauc's line is fitted where α is 30,000 to 200,000 per cm, and no gap is given where it ends well below the cells' lowest transitions. The index is at 633 nm, from ε∞ in a finite field, with that spectrum's dispersion.", "check_against_measurements": {"summary": "Against measurements on dense films and bulk glasses of oxides and oxynitrides, this method's mean error, and its root-mean-square error in a change, were: density 1% low and 5% (45 cases); Young's modulus 18% low and 21% (29 cases); index 1% high and 3% (34 cases); dielectric constant κ 3% low and 37% (76 cases); Tauc gap 13% low and 23% (31 cases, and 1 with no value). Over amorphous materials of all sorts, they were 1% high and 2% for 50 bond lengths, and 1% high and 13% for 53 coordination numbers. No formation energy or thermal conductivity was compared.", "properties": {"density": {"bar": "met", "least_change_taken_as_resolved": "12%"}, "Young's modulus": {"bar": "missed, with an error in a change of 21% (23% among films), against a bar of 11% and 64% for predicting no change", "least_change_taken_as_resolved": "26%"}, "refractive index": {"bar": "missed, with an error in a change of 4.1% among films, against a bar of 3.5% and 19% for predicting no change", "least_change_taken_as_resolved": "7%"}, "dielectric constant κ": {"bar": "missed, with an error in a change of 37% (45% among films), against a bar of 15% and 90% for predicting no change", "least_change_taken_as_resolved": "57%"}, "Tauc gap": {"bar": "missed, with an error in a change of 23%, against a bar of 9% and 39% for predicting no change", "least_change_taken_as_resolved": "26%"}, "mean bond length": {"bar": "missed, with an error in a change of 2.7% among films, against a bar of 2% and 22% for predicting no change", "least_change_taken_as_resolved": "4%"}, "mean coordination number": {"bar": "missed, with an error in a change of 13% (15% among films), against a bar of 10% and 69% for predicting no change", "least_change_taken_as_resolved": "17%"}}}, "atoms_in_the_cell": {"Al": 8, "Hf": 14, "O": 66, "Si": 13}, "density_g_per_cm3": 5.463, "youngs_modulus_gpa": 117.608, "mean_coordination": 4.971, "mean_bond_length_angstrom": 1.89, "formation_energy_ev_per_atom": -3.293, "bulk_modulus_gpa": 90.227, "shear_modulus_gpa": 45.842, "failures": [], "structure_from_the_learned_potential": {"cubic_cell_side_angstrom": 10.811, "positions_angstrom": {"Al": [[9.405, 5.201, 3.829], [1.56, 6.444, 2.269], [6.293, 5.107, 3.243], [4.22, 1.753, 8.036], [2.16, 9.194, 9.766], [7.718, 7.122, 5.298], [1.431, 5.714, 4.988], [5.769, 9.795, 6.39]], "Hf": [[0.285, 0.362, 4.393], [5.805, 4.874, 10.712], [3.677, 0.017, 3.913], [9.274, 10.808, 7.14], [5.249, 5.149, 6.769], [2.96, 8.384, 6.899], [1.246, 1.349, 0.104], [4.578, 7.653, 1.347], [2.968, 5.958, 9.66], [9.172, 2.061, 1.508], [7.822, 6.027, 8.479], [5.791, 8.908, 9.567], [7.462, 10.344, 4.183], [6.573, 1.882, 6.599]], "O": [[2.712, 2.257, 1.13], [8.669, 2.157, 6.955], [0.766, 1.258, 9.023], [9.056, 4.387, 2.093], [0.184, 9.178, 4.527], [7.823, 5.193, 10.54], [5.415, 10.174, 4.659], [7.922, 2.078, 10.654], [0.247, 5.849, 3.685], [6.692, 1.605, 4.636], [6.205, 4.905, 8.633], [3.56, 9.28, 2.368], [6.246, 10.798, 9.943], [4.084, 6.955, 5.895], [7.024, 3.859, 6.262], [3.714, 5.405, 7.942], [1.106, 8.169, 2.035], [7.695, 5.879, 3.986], [5.041, 5.163, 4.534], [3.45, 1.656, 9.625], [2.683, 6.294, 3.773], [10.242, 5.632, 0.03], [10.293, 1.594, 3.051], [10.775, 2.979, 0.394], [9.471, 3.987, 5.084], [4.915, 8.834, 7.633], [9.459, 7.039, 5.376], [6.883, 6.41, 6.686], [5.05, 7.474, 3.364], [9.159, 0.129, 4.997], [9.147, 4.804, 7.602], [2.006, 10.274, 0.487], [8.875, 9.107, 0.329], [7.531, 1.055, 2.417], [2.321, 10.178, 8.131], [10.091, 8.994, 6.965], [1.209, 7.215, 6.024], [3.955, 8.927, 10.427], [2.105, 4.207, 5.615], [2.894, 9.685, 5.465], [2.679, 1.699, 4.729], [2.332, 7.683, 8.782], [9.09, 10.677, 9.065], [7.265, 10.759, 6.819], [4.995, 6.618, 10.211], [7.133, 8.733, 5.446], [6.497, 3.471, 2.746], [7.981, 9.077, 2.822], [7.41, 7.859, 9.015], [5.482, 2.393, 0.328], [3.923, 4.172, 10.533], [6.42, 8.446, 0.792], [0.362, 9.218, 9.836], [1.692, 10.73, 2.966], [4.905, 0.607, 6.908], [5.957, 2.193, 8.641], [2.521, 1.966, 7.271], [5.717, 5.744, 1.692], [1.483, 4.643, 9.726], [8.512, 6.892, 1.612], [0.44, 0.664, 6.492], [2.887, 6.693, 0.932], [4.846, 1.279, 2.849], [4.453, 3.116, 6.495], [10.228, 0.467, 0.568], [1.312, 4.845, 1.613]], "Si": [[8.698, 3.751, 6.465], [3.86, 2.586, 0.084], [7.946, 8.397, 1.386], [2.889, 2.833, 5.855], [10.614, 8.133, 5.696], [4.194, 6.572, 4.325], [1.986, 9.487, 1.941], [9.879, 10.012, 10.295], [1.508, 0.73, 7.718], [6.522, 1.559, 10.093], [6.286, 1.935, 3.067], [8.904, 5.519, 0.9], [0.605, 4.504, 0.246]]}}, "structure_relaxed_by_dft": {"cubic_cell_side_angstrom": 10.793, "positions_angstrom": {"Al": [[9.393, 5.182, 3.814], [1.558, 6.425, 2.268], [6.291, 5.104, 3.221], [4.201, 1.724, 8.051], [2.158, 9.19, 9.743], [7.712, 7.113, 5.288], [1.425, 5.707, 4.978], [5.758, 9.771, 6.378]], "Hf": [[0.288, 0.37, 4.383], [5.799, 4.854, 10.675], [3.666, 0.004, 3.901], [9.253, 0.021, 7.133], [5.254, 5.136, 6.753], [2.952, 8.358, 6.891], [1.238, 1.351, 0.092], [4.575, 7.634, 1.348], [2.964, 5.958, 9.646], [9.149, 2.075, 1.502], [7.835, 6.015, 8.462], [5.779, 8.87, 9.539], [7.447, 10.337, 4.184], [6.543, 1.882, 6.59]], "O": [[2.679, 2.264, 1.161], [8.654, 2.146, 6.957], [0.735, 1.264, 8.992], [9.045, 4.375, 2.087], [0.194, 9.163, 4.516], [7.815, 5.173, 10.52], [5.4, 10.168, 4.655], [7.901, 2.095, 10.626], [0.243, 5.847, 3.672], [6.687, 1.611, 4.622], [6.205, 4.904, 8.621], [3.554, 9.26, 2.36], [6.218, 10.775, 9.918], [4.081, 6.928, 5.891], [7.02, 3.85, 6.267], [3.721, 5.383, 7.938], [1.1, 8.146, 2.023], [7.69, 5.869, 3.98], [5.043, 5.143, 4.514], [3.408, 1.661, 9.636], [2.678, 6.284, 3.77], [10.235, 5.634, 0.031], [10.271, 1.594, 3.032], [10.749, 2.977, 0.381], [9.454, 3.97, 5.07], [4.91, 8.801, 7.615], [9.447, 7.033, 5.386], [6.885, 6.394, 6.675], [5.047, 7.468, 3.364], [9.151, 0.131, 4.991], [9.162, 4.783, 7.602], [2.007, 10.266, 0.481], [8.875, 9.087, 0.342], [7.514, 1.038, 2.4], [2.33, 10.177, 8.117], [10.098, 9.001, 6.968], [1.213, 7.204, 6.018], [3.94, 8.907, 10.403], [2.107, 4.204, 5.604], [2.893, 9.664, 5.456], [2.653, 1.679, 4.726], [2.317, 7.675, 8.762], [9.038, 10.664, 9.057], [7.25, 10.747, 6.787], [4.994, 6.614, 10.186], [7.11, 8.715, 5.444], [6.512, 3.468, 2.719], [7.978, 9.06, 2.834], [7.415, 7.842, 9.013], [5.459, 2.375, 0.342], [3.908, 4.171, 10.54], [6.407, 8.44, 0.794], [0.363, 9.222, 9.805], [1.681, 10.708, 2.954], [4.891, 0.588, 6.917], [5.92, 2.199, 8.638], [2.526, 1.973, 7.264], [5.706, 5.738, 1.677], [1.485, 4.628, 9.699], [8.483, 6.877, 1.61], [0.444, 0.672, 6.471], [2.881, 6.68, 0.927], [4.828, 1.289, 2.848], [4.463, 3.101, 6.449], [10.205, 0.478, 0.559], [1.316, 4.826, 1.611]], "Si": [[8.695, 3.737, 6.463], [3.836, 2.588, 0.121], [7.932, 8.39, 1.393], [2.893, 2.827, 5.838], [10.604, 8.13, 5.695], [4.19, 6.553, 4.319], [1.976, 9.468, 1.929], [9.853, 10.003, 10.274], [1.503, 0.738, 7.7], [6.501, 1.553, 10.078], [6.28, 1.932, 3.052], [8.893, 5.513, 0.896], [0.609, 4.493, 0.24]]}}, "run_times": ["melt and quench on the learned potential PET-MAD-S 1.6 (with VASP's single points, to correct its pressure), 6 runs (101 atoms): 5,868 to 7,641 s each on 4 vCPUs (AMD EPYC).", "r²SCAN+rVV10 relaxation in VASP, 6 runs (101 atoms): 303 to 621 s each on 16 vCPUs (AMD EPYC, Intel Xeon).", "r²SCAN response to a field in VASP, 4 runs (101 atoms): 960 to 1,529 s each on 16 vCPUs (AMD EPYC).", "r²SCAN+rVV10 force constants in VASP, 4 runs (101 atoms): 425 to 1,202 s each on 16 vCPUs (AMD EPYC, Intel Xeon).", "r²SCAN+rVV10 elastic constants in VASP, 6 runs (101 atoms): 763 to 1,156 s each on 16 vCPUs (AMD EPYC, Intel Xeon).", "HSE06 levels in VASP, 4 runs (101 atoms): 136 to 212 s each on 16 vCPUs (AMD EPYC, Intel Xeon).", "r²SCAN optical spectrum in VASP, 4 runs (101 atoms): 438 to 664 s each on 16 vCPUs (AMD EPYC)."]}